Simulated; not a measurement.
{"formula": "Hf3N4", "space_group": "C2/m", "property": "point defect", "of": {"defect": "Si on N's site", "site": ["N", "4i", 0.1547, 0, 0.3401]}, "method": {"name": "r²SCAN supercell at one k-point, searched from several starting structures in PBEsol, corrected for its size, and set against HSE06's band edges", "program": "VASP 6.6.1, with our DFT code for the band edges and the permittivity, and pydefect 0.10.1 for the correction", "known_error": "Twenty-four acceptors' levels were 0.26 eV from measured ones on average, and mostly too deep; formation energies were 0.5 eV off for Schottky and Frenkel pairs, nearly all in halides, and a like calculation of neutral oxygen vacancies was 0.8 eV off."}, "notes": ["The remaining notes are on the crystal's structure and ground state.", "The gap in r²SCAN is typically 20 to 30% too narrow, by our tests."], "caution": "Some of these results are doubtful; see the notes after them.", "values": {"host_band_gap_eV": 1.89, "stable_charges": [3, 2, 1, 0], "further_charges_may_be_stable": true, "transition_levels": [{"charges": "+3/+2", "above_valence_band_eV": 1.78, "below_conduction_band_eV": 0.1}, {"charges": "+2/+1", "above_valence_band_eV": 1.79, "below_conduction_band_eV": 0.1}, {"charges": "+1/0", "above_valence_band_eV": 1.88, "below_conduction_band_eV": 0.0, "kind": "shallow donor"}], "formation_energy_with_fermi_level_at_valence_band_top_eV": {"+3": -1.26, "+2": 0.53, "+1": 2.32, "0": 4.2}, "formation_energy_with_fermi_level_in_mid_gap_eV": null, "growth_for_these_energies": {"favours_the_defect": "most", "chemical_potentials_from_elements_at_0_K_eV": {"Si": -0.97, "N": -1.52}, "in_equilibrium_with": ["solid Hf₇N₈ from OQMD", "solid Si₃N₄ from the Materials Project"]}, "unpaired_electrons": {"+3": 0, "+2": 1, "+1": 0}}, "structure": {"cell": {"a": 10.579, "b": 3.201, "c": 5.631, "beta": 105.48}, "sites": [["Hf", "2a", 0, 0, 0], ["Hf", "4i", 0.2272, 0, 0.7262], ["N", "4i", 0.1547, 0, 0.3401], ["N", "4i", 0.3799, 0, 0.1098]], "relaxed_in": "r²SCAN", "starting_structure": "a calculated one from the Open Quantum Materials Database"}, "ground_state": {"method": "r²SCAN", "program": "our DFT code", "energy_above_hull_meV_per_atom": 0, "magnetic_order": "none"}, "notes_on_the_results": {"notes": ["Charges from +3 to −1 were calculated, in a supercell of 63 atoms whose images lie 9.6 Å apart. There, at one mean-value k-point, away from Γ, VASP relaxed 14 defect structures with PBEsol, and then, with r²SCAN, the best at each charge that the defect held. A relaxation stops, often at its first step in the second functional, once it is predicted to gain under 4 meV more in the first or 8 meV in the second, and that gain is counted. One that runs out of steps may have up to 50 meV left. The size correction (after Kumagai and Oba) uses a static permittivity of 31 to 64 by axis. Of two sites it is on the one that is lowest at a charge of −1, by 0.21 eV in PBEsol. Its other charges were started only there, and on another site its levels may differ.", "Aligned by the mean electrostatic potential, HSE06's valence-band top lies 0.43 eV below r²SCAN's, and its conduction-band bottom 0.12 eV above r²SCAN's, whose gap is 1.33 eV with the supercell's settings. These values leave out spin–orbit coupling, which hardly changes the ground state's gap. Unless it is said below, a deep level stays put while those edges move, so its depth changes by that edge's shift.", "The level (+1/0) is shallow: no deeper state of its electron was found by a search that began in PBEsol, and a hydrogen-like model with a calculated band mass of 0.55 free-electron masses binds it by under 0.01 eV. At a charge of +2 and +1 the electron has a wide orbital made of the band's own states, so that electron's energy is counted from the conduction-band bottom, and moves with it from r²SCAN to HSE06.", "At a charge of +1, it has 2 N at 1.83 Å, where N had 4 Hf at 2.10 to 2.16 Å (of which 4 Hf are now 2.79 to 4.24 Å away), and lies 2.0 Å off the site. At a charge of +2, with one unpaired electron and 64% of the atoms' spin on six Hf, it has 2 N at 1.84 Å, where N had 4 Hf at 2.10 to 2.16 Å (of which 4 Hf are now 2.80 to 4.23 Å away), and lies 2.0 Å off the site. At a charge of +3, it has 2 N at 1.82 to 1.85 Å, where N had 4 Hf at 2.10 to 2.16 Å (of which 4 Hf are now 2.80 to 4.21 Å away), and lies 1.9 Å off the site.", "These numbers aren't settled, and are only for information. In mid-gap the formation energy came out at 1.57 eV.", "N₂ is taken as no richer than at 1000 K and 1 bar, and all else is at 0 K. With the Fermi level less than 0.42 eV above the valence-band top its energy is below zero, so it would form until it had pushed the Fermi level back.", "The charge +2 is stable by only 0.01 eV, which is within this method's error, so it may not be stable at all. No charge more positive than +3 was calculated, though it may reach one, so a level may be missing, and the formation energy too high. At a charge of +1 and +2 it has moved so far that it is really an interstitial beside a vacancy. Only the nearest neighbours are listed, so longer bonds may be left out."]}, "run_times": {"this_property": ["Our DFT code, r²SCAN single point (7 atoms, 108 k-points): 7 s on 4 vCPUs (Intel Xeon).", "Our DFT code, HSE06 single point with band energies (7 atoms, 196 k-points, bands at 4 k-points): 2.3 min on 16 vCPUs (Intel Xeon).", "Our DFT code, r²SCAN single point with band energies (7 atoms, 225 k-points, bands at 4 k-points): 10 s on 4 vCPUs (Intel Xeon).", "Our DFT code, r²SCAN DFPT Γ-point phonons, permittivity and Born charges with their ground state (7 atoms, 240 k-points, further k-points of its own for the field's response): 59 s on 16 vCPUs (AMD EPYC).", "pydefect, finite-size charge corrections, 15 runs: 2 to 5 s each on 4 vCPUs, summing to 41 s.", "Its runs, timed or not, include those on the perfect crystal, and any on an element, but not those behind its hull of competing phases."]}}